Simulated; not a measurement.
{"formula": "Cu5ZnGaAl2", "space_group": "Cmc2_1", "property": "electric field gradients and quadrupole couplings", "method": {"name": "r²SCAN", "program": "dft", "known_error": "In our tests on 74 crystals, 83 quadrupole couplings of various elements lay typically 10% from the measured ones, and within 25% four times in five, though small ones can be far off."}, "notes": ["The gradients are for atoms at rest. Vzz is the tensor's principal value of largest size. A coupling is the size of eQVzz/h, for the isotope's tabulated quadrupole moment Q (Stone, IAEA, INDC(NDS)-0833, 2021). A site's number counts its element's sites in the structure's order.", "At Zn, Ga, Al1 and Al2, a coarser mesh of k-points may change the gradient by up to a quarter, or by 0.04 × 10²¹ V/m² where it is small."], "caution": "Some of these results are doubtful; see the notes after them.", "values": {"sites": {"Cu1": {"Vzz_1e21_V_per_m2": -1.51, "asymmetry": 0.98, "isotope": "63Cu", "quadrupole_coupling_size_MHz": 8.02, "highest_NQR_line_MHz": 4.6}, "Cu2": {"Vzz_1e21_V_per_m2": -1.82, "asymmetry": 0.87, "Vzz_axis": "at 13° to its shortest bond (to Cu)", "isotope": "63Cu", "quadrupole_coupling_size_MHz": 9.66, "highest_NQR_line_MHz": 5.41}, "Cu3": {"Vzz_1e21_V_per_m2": 2.56, "asymmetry": 0.79, "Vzz_axis": "along c", "isotope": "63Cu", "quadrupole_coupling_size_MHz": 13.6, "highest_NQR_line_MHz": 7.5}, "Cu4": {"Vzz_1e21_V_per_m2": 2.45, "asymmetry": 0.2, "Vzz_axis": "along c", "isotope": "63Cu", "quadrupole_coupling_size_MHz": 13.0, "highest_NQR_line_MHz": 6.55}, "Cu5": {"Vzz_1e21_V_per_m2": 2.59, "asymmetry": 0.68, "Vzz_axis": "at 56° to its shortest bond (to Al)", "isotope": "63Cu", "quadrupole_coupling_size_MHz": 13.8, "highest_NQR_line_MHz": 7.4}, "Zn": {"Vzz_1e21_V_per_m2": 1.8, "asymmetry": 0.65, "isotope": "67Zn", "quadrupole_coupling_size_MHz": 5.32, "highest_NQR_line_MHz": 1.49}, "Ga": {"Vzz_1e21_V_per_m2": -7.86, "asymmetry": 0.08, "isotope": "69Ga", "quadrupole_coupling_size_MHz": 32.5, "highest_NQR_line_MHz": 16.3}, "Al1": {"Vzz_1e21_V_per_m2": 3.12, "asymmetry": 0.17, "isotope": "27Al", "quadrupole_coupling_size_MHz": 11.1, "highest_NQR_line_MHz": 3.3}, "Al2": {"Vzz_1e21_V_per_m2": 3.35, "asymmetry": 0.02, "isotope": "27Al", "quadrupole_coupling_size_MHz": 11.9, "highest_NQR_line_MHz": 3.56}}}, "structure": {"cell": {"a": 4.112, "b": 12.645, "c": 9.329}, "sites": [["Cu", "4a", 0, 0.019, -0.0018], ["Cu", "4a", 0, 0.0839, 0.2392], ["Cu", "4a", 0, 0.1683, 0.5081], ["Cu", "4a", 0, 0.2223, 1], ["Cu", "4a", 0, 0.439, 0.1403], ["Zn", "4a", 0, 0.1093, 0.7695], ["Ga", "4a", 0, 0.2711, 0.2866], ["Al", "4a", 0, 0.3677, 0.5832], ["Al", "4a", 0, 0.4288, 0.8808]], "relaxed_in": "r²SCAN", "starting_structure": "a calculated one from the Alexandria database"}, "ground_state": {"method": "r²SCAN", "program": "dft", "energy_above_hull_meV_per_atom": 111, "magnetic_order": "none"}, "notes_on_the_results": {"notes": ["By Löwdin's projections, Cu3's d orbitals hold 9.75 electrons, and dxy + dx²−y² − (dxz + dyz)/2 − dz² is 0.00, with z along the axis of Vzz; Cu4's d orbitals hold 9.74 electrons, and dxy + dx²−y² − (dxz + dyz)/2 − dz² is 0.00, with z along the axis of Vzz; Cu5's d orbitals hold 9.75 electrons, and dxy + dx²−y² − (dxz + dyz)/2 − dz² is +0.01, with z along the axis of Vzz. These counts move charge from anions to cations, so they compare only between sites with like neighbours, and to about 0.03 electron. A positive imbalance makes Vzz more positive, but uneven p orbitals, which aren't counted, often outweigh it.", "Where the asymmetry is near 1, Vzz's sign and axis say little."]}, "run_times": {"this_property": ["r²SCAN single point with electric field gradients, 2 runs (18 atoms): 48 s (400 k-points) and 75 s (800 k-points) on 16 vCPUs (Intel Xeon).", "r²SCAN single point (18 atoms, 400 k-points): 77 s on 16 vCPUs (Intel Xeon).", "Together these used 53 vCPU-minutes."]}}